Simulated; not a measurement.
{"formula": "AlSiO3", "space_group": "P-31m", "property": "point defect", "of": {"defect": "F on O's site"}, "method": {"name": "HSE06 supercell at one k-point, with the atoms held where r²SCAN left them after a search in PBEsol, and corrected for its size", "program": "VASP 6.6.1, with our DFT code for the band gap and the permittivities, and pydefect 0.10.1 for the correction"}, "notes": ["Charges from +1 to −1 were calculated, in a supercell of 80 atoms whose images lie 9.9 Å apart. There, at one mean-value k-point, away from Γ, VASP relaxed twelve defect structures with PBEsol, and then, with r²SCAN, the best at each charge that the defect held. A relaxation stops, often at its first step in the second functional, once it is predicted to gain under 4 meV more in the first or 8 meV in the second, and that gain is counted. One that runs out of steps may have up to 50 meV left. The size correction (after Kumagai and Oba) uses a static permittivity of 6.7 to 6.8 by axis.", "Only the nearest neighbours are listed, so longer bonds may be left out.", "The remaining notes are on the crystal's structure and ground state.", "The gap in r²SCAN is typically 20 to 30% too narrow, by our tests."], "caution": "Some of these results are doubtful; see the notes after them.", "structure": {"cell": {"a": 4.712, "c": 5.587}, "sites": [["Al", "2c", "1/3", "2/3", 0], ["Si", "2e", 0, 0, 0.292], ["O", "6k", 0.33, 0, 0.1871]], "relaxed_in": "r²SCAN", "starting_structure": "a calculated one from the Alexandria database"}, "values": {"host_band_gap_eV": 6.81, "stable_charges": [1, 0, -1], "transition_levels": [{"charges": "+1/0", "above_valence_band_eV": 4.36, "below_conduction_band_eV": 2.45}, {"charges": "0/-1", "above_valence_band_eV": 4.93, "below_conduction_band_eV": 1.88}]}, "ground_state": {"method": "r²SCAN", "program": "our DFT code", "energy_above_hull_meV_per_atom": 82, "magnetic_order": "none"}, "notes_on_the_results": {"notes": ["VASP then ran HSE06 on three of the defect's structures and on the perfect cell, with the atoms held. Those are the states that were stable in r²SCAN or might become so, and the hybrid hasn't tested any other charge. The valence-band top is the perfect cell's highest level, moved by r²SCAN's step from its k-point to the true top, and the gap of 6.8 eV is HSE06's by our DFT code.", "As the Fermi level rises through the gap, the defect's charge goes from +1 to 0, then −1. (+1/0) lies 4.36 eV above the valence-band top and 2.45 eV below the conduction-band bottom. (0/−1) lies 4.93 eV above the valence-band top and 1.88 eV below the conduction-band bottom.", "Counting from the valence-band top, the study from r²SCAN's energies, in the same gap, has (+1/0) at 4.26 eV; (0/−1) at 4.97 eV.", "At a charge of +1, it has 1 Si at 1.77 Å and 2 Al at 2.14 Å, where O had 1 Si at 1.66 Å and 2 Al at 1.89 Å. At a charge of 0, with one unpaired electron and 55% of the atoms' spin on one Si, it has 2 Al at 1.83 Å, where O had 1 Si at 1.66 Å and 2 Al at 1.89 Å (of which 1 Si is now 2.88 Å away), and one Si atom has moved 1.0 Å away from the defect's site. At a charge of −1, it has 2 Al at 1.81 Å, where O had 1 Si at 1.66 Å and 2 Al at 1.89 Å (of which 1 Si is now 3.24 Å away), and lies 0.3 Å off the site, and one Si atom has moved 1.3 Å away from the defect's site.", "HSE06 often makes so wide a gap too narrow, by a few tenths of an eV or, in the widest, by over 2 eV, so levels may lie further from one edge or both than is given, and one just inside the true gap may be missed."], "on_the_method": {"known_error": "Twenty donors' levels were 0.13 eV from measured ones on average, but the eight deeper than 0.1 eV were 0.3 off and the worst 1.2."}}, "run_times": {"this_property": ["Our DFT code, r²SCAN single point (10 atoms, 100 k-points): 5 s on 4 vCPUs (AMD EPYC).", "Our DFT code, HSE06 single point with band energies (10 atoms, 4×4×4 k-mesh, bands at 5 k-points): 12 s on 16 vCPUs (AMD EPYC).", "Our DFT code, r²SCAN single point with band energies (10 atoms, 6×6×6 k-mesh, bands at 4 k-points): 6 s on 4 vCPUs (AMD EPYC).", "Our DFT code, r²SCAN DFPT Γ-point phonons, permittivity and Born charges with their ground state (10 atoms, 100 k-points, further k-points of its own for the field's response): 13 s on 16 vCPUs (AMD EPYC).", "pydefect, finite-size charge corrections, 13 runs: 2 to 4 s each on 4 vCPUs, summing to 41 s.", "Its runs, timed or not, include those on the perfect crystal, and the semilocal search for the defect's structures."]}}